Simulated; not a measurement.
{"formula": "La3Cu2Al3", "space_group": "Cmcm", "property": "optical response and colour of a metal", "method": {"name": "r²SCAN", "program": "dft", "known_error": "In our tests on 21 metals, its reflectance near 633 nm missed the measured one by 4 percentage points in the median, but by 19 to 28 in copper, TiN and AuAl₂, and in an earlier test by 38 in VN."}, "notes": ["The spectrum is that of independent particles, without local fields or spin–orbit coupling. The free electrons' damping isn't calculated, but taken as 0.1 eV. The transitions between bands are smeared by 0.1 eV, and their lifetimes, which would smooth peaks and dips, are left out.", "A reflectance is a flat surface's at normal incidence, and the colour is that of its mirror reflection in daylight. They and ε are means over polarisations. The film is free-standing and has that mean ε, and the sunlight is AM1.5G. The sphere is far smaller than the wavelength, and a value for a range is a mean over photon energy. The dip is the lowest clear local minimum from 390 to 750 nm, and its place is only rough.", "r²SCAN puts the filled d bands of Cu too high, so any transitions from them begin too low, in a true metal by some tenths of an eV. r²SCAN misplaces the f levels of La, so the transitions from or to them are unreliable.", "The lowest plasmon is taken as the first energy at which ε₁ rises through zero with an ε₂ under 2, or under 5 if that zero is sharp. The strongest peak of energy loss can lie far higher. Over 8 eV ε₁ often grazes zero, so the plasmon can be many eV wide, and another zero could have counted. Its energy hasn't been tested against measurement."], "structure": {"cell": {"a": 4.661, "b": 10.403, "c": 15.209}, "sites": [["La", "4c", 0, 0.0844, 0.25], ["La", "8f", 0, 0.4039, 0.1128], ["Cu", "8f", 0, 0.3013, 0.5937], ["Al", "4c", 0, 0.781, 0.25], ["Al", "8f", 0, 0.1223, 0.0326]], "relaxed_in": "r²SCAN", "starting_structure": "a calculated one from the Alexandria database"}, "values": {"unscreened_plasma_energy_of_free_electrons_eV": 2.59, "least_unscreened_plasma_energy_over_polarisations_eV": 2.39, "polarisation_of_plasmon_and_onset": "along c", "lowest_plasmon_eV": 12.36, "interband_onset_eV": null, "reflectance_percent": {"450 nm": 60, "550 nm": 61, "633 nm": 57, "650 nm": 57}, "permittivity_at_633_nm": {"ε1": -1.7, "ε2": 23}, "dip_in_reflectance": {"wavelength_nm": 630, "reflectance_percent": 57}, "interband_ε2": {"0.5 eV": 64, "0.75 eV": 47, "1 eV": 42, "1.25 eV": 35, "1.5 eV": 28, "2 eV": 23, "3 eV": 9.6, "5 eV": 7.1}, "plasmonic_quality_−ε1/ε2_at_633_nm": 0.08, "colour_CIELAB": {"L*": 82, "a*": -3, "b*": 0, "C*": 3}, "sunlight_absorbed_by_an_opaque_piece_percent": 39, "daylight_through_a_10_nm_film_percent": 19, "width_of_hyperbolic_range_eV": 0.0, "absorption_of_a_small_sphere_in_water_um2_per_um3": {"400 to 700 nm": 16, "700 to 1350 nm": 4.6}, "mean_interband_ε2_from_800_to_2500_nm": 41}, "ground_state": {"method": "r²SCAN", "program": "dft", "energy_above_hull_meV_per_atom": 41, "magnetic_order": "none"}, "notes_on_the_results": {"notes": ["The free electrons' plasma energy is 2.59 eV (2.4 along a, 2.6 along b and 2.7 along c). The plasmon is given for light polarised along c, where the crystal conducts best. That polarisation's ε₁ first rises through zero at 0.85 eV, but with an ε₂ of 38 that is too damped to count as a plasmon. The lowest zero that is sharp, or has little loss, is the plasmon at 12.36 eV.", "For light polarised along c, the ε₂ of the transitions between bands is already over 1 at 0.3 eV, the lowest energy that is looked at, so no onset is given. A clear window, in which it stays under 1 just above the plasmon, is looked for only where the plasmon lies under 5 eV.", "At 633 nm, by axis, ε is 1.8 + 22i along a, −4.5 + 24i along b and −2.5 + 22i along c. Depending on the polarisation, it reflects 54% along a, 60% along b and 58% along c, a contrast of 6 points.", "The absorption of a small sphere of it in water has no strong, clear peak between 0.5 and 5 eV, but rises to 72 μm² per μm³ by 5 eV. The sphere's plasmon needs ε₁ near −3.5 and a small ε₂.", "From 1.42 eV to 2.07 eV, ε₁ is negative for one polarisation and positive for another, and that is the widest of several such stretches. But to count as hyperbolic it has to be larger in size than ε₂ in both, and no such range is 0.05 eV wide. Within that stretch it comes nearest at 1.64 eV, where ε is 2.1 + 23i along a, −4.3 + 28i along b and −4.4 + 26i along c."]}, "run_times": {"this_property": ["r²SCAN single point with independent-particle optics (16 atoms, 225 k-points, 257 bands, k·p interpolation between the k-points): 85 s on 16 vCPUs (AMD EPYC)."]}}